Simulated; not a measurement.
{"formula": "Ca2CoIrO6", "space_group": "P2_1/c", "property": "relaxed structure and formation energy", "method": {"name": "r²SCAN+U (U = 2.3 eV on Co)", "program": "dft", "known_error": "On oxides and halides with a U in our tests, it missed measured formation enthalpies by 0.03 eV per atom and volumes by 1% on average. Its competing phases and elements may have used one too. Put on one zero, their energies agreed within 0.13 meV per atom in nine of ten, but about one magnetic run in fifty ended in another state."}, "notes": ["A learned potential took the relaxation's first steps, and DFT finished it. No distortion of lower symmetry was looked for, except any that an order of spins or orbitals brings, so the crystal may be unstable against one.", "The values with spin–orbit coupling rest on a further run, with no atom moved and the spins started along c. All the others leave it out.", "The hull is built from a list of measured and predicted phases of these elements, in the same method. Most of those were relaxed by a learned potential and then loosely by DFT, which in a few left the potential's cell as it was.", "The energies of the metals with a U, and of O₂, F₂ and Cl₂, each have a shift that is fitted to measured formation enthalpies.", "A label such as O1 counts that element's sites, in the structure's order.", "The formation energy is relative to fcc Ca, Co's fitted energy, fcc Ir and O₂'s fitted energy.", "Our list of phases has no other structure of this formula, so none was compared.", "Its gap is called direct or indirect in the zone of the magnetic cell, which is twice as large as the crystal's primitive cell and folds its bands.", "With spin–orbit coupling a gap in r²SCAN+U is usually too narrow, so it needn't be nearer the real one than the gap without.", "The magnetic orders were compared without spin–orbit coupling, which is strong on Ir, and can change which is lowest.", "r²SCAN+U can choose the wrong magnetic order, or give one to a crystal that really has none."], "caution": "Some of these results are doubtful; see the notes after them.", "structure": {"cell": {"a": 5.358, "b": 5.574, "c": 9.347, "beta": 124.7}, "sites": [["Ca", "4e", 0.2328, 0.0605, 0.7482], ["Co", "2a", 0, 0, 0], ["Ir", "2d", 0.5, 0, 0.5], ["O", "4e", 0.1616, 0.1919, 0.4542], ["O", "4e", 0.2612, 0.7111, 0.4482], ["O", "4e", 0.3517, 0.0298, 0.2575]], "relaxed_in": "r²SCAN+U (U = 2.3 eV on Co)", "before_relaxation": {"source": "a calculated one from the Materials Project", "space_group": "P2_1/c", "cell": {"a": 5.428, "b": 5.636, "c": 9.427, "beta": 125.07}, "sites": [["Ca", "4e", 0.2341, 0.0595, 0.7489], ["Co", "2a", 0, 0, 0], ["Ir", "2d", 0.5, 0, 0.5], ["O", "4e", 0.1587, 0.193, 0.4526], ["O", "4e", 0.2601, 0.7104, 0.4478], ["O", "4e", 0.352, 0.0299, 0.2558]]}}, "values": {"formation_energy_eV_per_atom": -2.042, "energy_above_hull_meV_per_atom": 7, "band_gap_eV": 0.76, "gap_is_direct": false, "least_direct_gap_eV": 0.82, "density_g_per_cm3": 6.18, "volume_Å3_per_atom": 11.47, "magnetic_order": "antiferromagnetic", "kind_of_order_is_decided_in_this_method": true, "net_moment_μB_per_formula_unit": 0.0, "formation_energy_with_spin_orbit_eV_per_atom": -2.05, "band_gap_with_spin_orbit_eV": 0.6, "dimensions_of_bonding": 3, "is_polar": false, "nearest_neighbours_Å": {"Ir–O": 1.93, "Co–O": 2.05, "Ca–O": 2.31}, "neighbours": {"Ca": "8 O at 2.31 to 2.71 Å [1 more O at 3.14 Å]", "Co": "6 O (2 at 2.05, 2 at 2.07 and 2 at 2.09 Å) [CoO₆ octahedron]", "Ir": "6 O (2 at 1.93 and 4 at 1.94 Å) [IrO₆ octahedron]", "O1": "1 Ir at 1.93 Å, 1 Co at 2.07 Å (Ir–O–Co 150°) and 3 Ca (1 at 2.34, 1 at 2.57 and 1 at 2.65 Å)", "O2": "1 Ir at 1.94 Å, 1 Co at 2.09 Å (Ir–O–Co 148°) and 3 Ca (1 at 2.34, 1 at 2.54 and 1 at 2.71 Å)", "O3": "1 Ir at 1.94 Å, 1 Co at 2.05 Å (Ir–O–Co 149°) and 2 Ca at 2.31 and 2.36 Å"}, "shortest_distances_of_other_pairs_Å": {"Ca–Co": 3.11, "Ca–Ir": 3.12, "Ca–Ca": 3.75, "Co–Ir": 3.84}, "lowest_mixture_of_other_formulas": [{"formula": "Ca3IrO6", "space_group": "R-3", "share_of_atoms": 0.417, "formation_energy_eV_per_atom": -2.453, "structure_is_from": "OQMD"}, {"formula": "Co3O4", "space_group": "Fd-3m", "share_of_atoms": 0.233, "formation_energy_eV_per_atom": -1.309, "structure_is_from": "the Materials Project"}, {"formula": "Ca2Ir2O7", "space_group": "Fd-3m", "share_of_atoms": 0.183, "formation_energy_eV_per_atom": -1.889, "structure_is_from": "Alexandria"}, {"formula": "Ca5Ir3O12", "space_group": "P-62m", "share_of_atoms": 0.167, "formation_energy_eV_per_atom": -2.248, "structure_is_from": "OQMD"}], "energy_above_that_mixture_meV_per_atom": 7}, "notes_on_the_results": {"notes": ["Through its 8 O, Ca shares faces with 1 Co and 1 Ir, edges with 4 Ca, 2 Co and 2 Ir, and corners with 6 Ca, 1 Co and 1 Ir. Through its 6 O, Co shares faces with 2 Ca, edges with 4 Ca, and corners with 2 Ca and 6 Ir. Through its 6 O, Ir shares faces with 2 Ca, edges with 4 Ca, and corners with 2 Ca and 6 Co.", "In its magnetic order, a distortion shifts atoms by up to 0.02 Å, which is averaged out in the structure that is given.", "Occupations of the d shells' natural orbitals, out of 1 for each spin, with U = 2.3 eV on Co: Co, majority 1.00 × 2, 0.99, 0.98, 0.97 and minority 0.97, 0.95, 0.14, 0.12, 0.06.", "The electrons with a U may settle in several states, and this is the lowest that a search found in this cell.", "Its band edges weren't searched for again with spin–orbit coupling, so its gap with that may be too wide.", "The crystal has moments on Ir, which has no U, and in our tests on such compounds the gap in r²SCAN+U was typically a third of HSE06's."]}, "run_times": {"relaxation_and_ground_state": ["The learned potential PET-OMat, first guess at the structure, which DFT may not use (20 atoms): 8 s on 4 vCPUs (Intel Xeon).", "r²SCAN+U single point, 4 runs (20 atoms): from 10 s (90 k-points, light settings) to 25 s (48 k-points, spin-polarised) on 4 vCPUs (AMD EPYC), summing to 80 s.", "r²SCAN+U single point, 34 runs (spin-polarised): from 9 s (20 atoms, 100 k-points, light settings) to 3.4 min (40 atoms, 96 k-points) on 16 vCPUs (AMD EPYC), summing to 27 min.", "r²SCAN+U search for the lowest filling of the orbitals, 2 runs (spin-polarised, light settings): 1.8 min (40 atoms, 9 k-points) and 2.2 min (20 atoms, 12 k-points) on 4 vCPUs (AMD EPYC).", "r²SCAN+U relaxation, 8 runs: from 19 s (20 atoms, 90 k-points, 7 steps) to 2.2 min (40 atoms, 45 k-points, spin-polarised, 5 steps) on 16 vCPUs (AMD EPYC), summing to 10 min.", "r²SCAN+U single point with band energies, 4 runs (40 atoms, spin-polarised): from 50 s (32 k-points, bands at 12 k-points) to 4.4 min (96 k-points, bands at 107 k-points) on 16 vCPUs (AMD EPYC), summing to 9.6 min.", "r²SCAN+U+SOC single point with band energies (40 atoms, 32 k-points, bands at 12 k-points): 15 min on 16 vCPUs (AMD EPYC).", "Together these used 17 vCPU-hours."]}}